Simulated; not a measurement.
{"formula": "Sc3Ga3Al2", "space_group": "Cmcm", "property": "Bader charges", "method": {"name": "r²SCAN, with Bader's analysis of the density", "program": "our DFT code", "known_error": "In our tests on over 100 crystals, our DFT code's and VASP's mean charges of an element differed by 0.01 e in the median, and by about 0.3 e at most, in perchlorates, where our DFT code's match a calculation with all the electrons."}, "notes": ["Sites are numbered by element in the order of the structure's list, and are given only where an element's atoms differ by 0.05 e or more.", "A Bader charge is not an oxidation state: in a salt it's usually smaller, and in an alloy it also counts how the atoms share the space.", "Our own script averages the atoms' charges, and gives any maximum of the density on a bond between two like atoms of a non-metal or metalloid to those atoms.", "Electrons between the atoms, as in an electride, count as an atom's unless the density has a maximum there."], "structure": {"cell": {"a": 4.16, "b": 10.396, "c": 13.707}, "sites": [["Sc", "4c", 0, 0.1495, 0.25], ["Sc", "8f", 0, 0.4287, 0.1164], ["Ga", "4c", 0, 0.8663, 0.25], ["Ga", "8f", 0, 0.1063, 0.0437], ["Al", "8f", 0, 0.2814, 0.5999]], "relaxed_in": "r²SCAN", "starting_structure": "a calculated one from the Alexandria database"}, "values": {"mean_charges_e": {"Sc": 1.44, "Ga": -1.89, "Al": 0.68}, "charges_of_unlike_sites_e": {"Ga1": -2.03, "Ga2": -1.83}, "mean_basin_volumes_Å3": {"Sc": 12.7, "Ga": 27.1, "Al": 14.4}}, "ground_state": {"method": "r²SCAN", "program": "our DFT code", "energy_above_hull_meV_per_atom": 46, "magnetic_order": "none"}, "run_times": {"this_property": ["Our DFT code, r²SCAN single point with Bader charges (16 atoms, 288 k-points): 20 s on 16 vCPUs (AMD EPYC)."]}}